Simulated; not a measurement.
{"property": "capture of carriers at a defect's level", "host": "monoclinic HfO₂", "formula": "HfO2", "space_group": "P2_1/c", "defect": "C on a site of O next to Ca on a site of Hf", "symbol": "C_O–Ca_Hf", "level": "(+2/+1)", "lies_on": "site 2 of O's 2 kinds (3 Hf at a mean 2.08 Å in the crystal)", "method": "Every value is calculated by DFT, and not measured, in our plane-wave PAW DFT code. Each is under its method's name: the screened hybrid HSE06; DD-r²SCAN, which is r²SCAN with a share of 1/ε∞ = 0.22 of unscreened exact exchange; the middle-range hybrid HISS; or plain r²SCAN, whose gap is too narrow. The cell has 144 sites, on r²SCAN's lattice, with one mean-value k-point and smooth cutoffs centred on 510 eV (HSE06 and HISS) and 540 eV (DD-r²SCAN and r²SCAN). Each charge's start came from a search of many sites, shapes and spins in r²SCAN and HSE06, on an earlier build. HSE06 relaxed those starts. To find two states that a downhill path joins, one charge's structure is then given the other charge and relaxed. Each method relaxed both states at those spins, and followed each along the line through the minima, with closed shells kept unpolarised. Lower electronic states were searched for at both minima's structures, and not at the other points. The points take a looser SCF tolerance than the default, which moved a test's energy by under 0.2 meV. Where the carrier leaves its orbital on the defect, the difference of the two curves is extended as a straight line. Levels have Kumagai and Oba's correction (Phys. Rev. B 89, 195205), and count from that method's own band edges. The ions beyond the cell are added, as a second vibration that a point charge displaces, to the relaxation energies, Huang–Rhys factors, light, barriers and cross-sections. Cross-sections follow Alkauskas, Yan and Van de Walle (Phys. Rev. B 90, 075202), on each method's anharmonic curves. All take HSE06's electron–phonon coupling with the bands within 26 meV of the edge, uncorrected for the cell's charge, and a point charge's Sommerfeld factor at HSE06's harmonic mean mass. That analysis is by our own code. There is no spin–orbit coupling, dispersion term, vibrational entropy or narrowing of the gap by vibrations.", "lab_check": {"result": "This kind missed most of the marks that were set before it was compared with measurements. Only its levels passed. The figures are HSE06's, mostly for Si, Ge and GaN, and no gate oxide or silicon nitride was checked.", "levels": "Passed in HSE06 and DD-r²SCAN, and missed in the other two. 55 of 57 were found, and missed by 0.13 eV on average (10% of the gap), and by up to 0.67. DD-r²SCAN's missed by 0.13, HISS's by 0.18 and r²SCAN's by 0.28. Differences within a host missed by 0.14 eV, which is 90% of their mean size, though those over 0.2 eV had the right sign in 93% of pairs. The only three in oxides (Ga₂O₃ and ZnO) were all about 0.4 eV too shallow (34 to 71% of their depth). HSE06's gaps of GaN and AlN are 8% too narrow, and the other hybrids' 5 to 16% too wide. Oxides' gaps may be further off.", "relaxation_energies": "Missed. 20 were too large by 0.17 eV on average (53% of the measured mean), as an offset and not a factor, and the other hybrids' were larger still. In GaN about 0.07 eV of that comes from how the measured ones are defined. Changes within a host were good to 28%, and those over 0.1 eV had the right sign in 96% of pairs. Ten phonon energies were 37% too low, largely as they leave out the ions beyond the cell.", "light": "Missed. All 16 energies were too low, by 0.45 eV on average (17%; DD-r²SCAN's missed by 12% and HISS's by 11%) and by up to 1.3 in ZnO, though changes over 0.2 eV within a host all had the right sign. Ten widths in GaN were within 11% on average, but their order was unreliable.", "cross_sections": "Missed badly. 30 of 44 got a value. The 16 that release under three times their relaxation energy were off by a median factor of 10, and by up to 10⁵. The other 14 were off by a median factor of about 6,000, and by up to 10¹⁰ or more, nearly all too low, as were all 7 at attractive centres.", "barriers": "Missed. The cross-sections' own had a value for only 11, which missed by 0.02 eV on average, or as much as their size. Of the 16 classical barriers on the curves, 8 were under 0.1 eV, and the rest were 0.12 to 2.3 eV. So a high barrier or a small cross-section here doesn't show that the real capture is slow."}, "known_error": "A random sample, of 69 levels of 25 defects, was repeated in HSE06 in a cell about twice as large, at one k-point. In gaps over 2 eV the levels moved by 0.3% of the gap on average, the relaxation energies by 1.5% of their mean and the barriers by 5% of theirs. In narrower gaps those were 1.3%, 7% and 27%, the last mostly in a few cases. Cross-sections typically moved under twofold, but at worst by over 10⁵ (in Ge). By the later, fuller set of those repeats, about one in nine distances between the minima, and one in seven Huang–Rhys factors, moved by 10% or more. Searching 26 crossings in all coordinates changed their barriers by about 20% of their mean, and lowered 5 by over 0.1 eV. In a small cell, VASP's HSE06 repeated 172 sums of the two relaxation energies to 0.3% of their mean in the wider gaps, and to 0.5% in the narrower. In one more it ended in another electronic state, and was 55% higher. A barrier that rests on an extended curve is rough. Searching 61 defects again, with three times the random moves, found a lower state at 7 of their 183 stable charges (4%).", "definitions": "Q is the mass-weighted distance along the straight line from the higher charge's minimum (x = 0) to the lower's (x = 1). A charge's relaxation energy is its energy at the other's structure above its own minimum. Its phonon energy is from the cell's curvature along Q about that minimum, and its Huang–Rhys factor counts the phonons in its relaxation. A barrier on the curves is the least classical energy at which the two states meet, with the carrier at its band's edge. Tunnelling or a crossing off the line can make a real activation energy far lower, and a repulsive centre's field adds to it. Marcus's is (released − λ)²/4λ, for the mean relaxation energy λ, where the two are within twofold. A capture is inverted if it releases more than the final charge's relaxation energy. Light's energies are vertical ones, between the level and that band's edge. They're given where they lie in the gap and both charges keep the carrier on the defect, and don't show that it glows. A width is at half height, for a Gaussian. It takes one vibration along the line for all those in the cell, and so is narrower than they would give wherever soft and stiff ones both take part. A cross-section is for direct capture by many phonons alone, into one final structure, and is the coefficient over √(3kT/m), with the density-of-states mass. It leaves out capture through excited or hydrogen-like states, other vibrations, Auger capture and light, so a real one can be far larger. The carrier is taken to be in its band, though many oxides trap holes by themselves. A host's atom between the sites, with an empty site beside it, has sometimes just swung aside by about 1 Å, with its bonds whole. A small v is a vacancy.", "notes_with_values_in_HSE06_unless_they_name_another_method": ["In this host HSE06 traps a hole with no defect, about 0.11 eV from its band's edge. So a defect binds one only by as much as its level is deeper than that.", "Some of these results are doubtful; see the notes after them."], "band_gap_eV": {"HSE06": 5.72, "DD-r²SCAN": 6.58, "HISS": 6.58, "r²SCAN": 4.59}, "level_above_valence_band_eV": {"HSE06": 2.96, "DD-r²SCAN": 3.31, "HISS": 3.46, "r²SCAN": 2.11}, "distance_between_the_minima_u½Å": {"HSE06": 4.03, "DD-r²SCAN": 4.01, "HISS": 4.13, "r²SCAN": 3.86}, "longest_move_of_an_atom_Å": {"HSE06": 0.46, "DD-r²SCAN": 0.46, "HISS": 0.48, "r²SCAN": 0.43}, "part_of_each_relaxation_energy_from_ions_beyond_the_cell_eV": 0.28, "states": [{"charge": 2, "net_spin_μB": 0, "structure_in_HSE06": "One C lies between the sites, with 2 O at 1.26 to 1.29 Å, 1 Hf at 2.22 Å and 1 Ca at 2.75 Å. One Ca lies on a 7-fold site of Hf, with 6 O at 2.19 to 2.36 Å and 1 C at 2.75 Å. A 3-fold site of O is empty, 1.38 Å from the C and 2.21 Å from the Ca. Those two atoms are 2.75 Å apart. Of the host's other atoms, these have drawn apart: Hf–O from 2.14 to 3.14 Å.", "relaxation_energy_eV": {"HSE06": 1.4, "DD-r²SCAN": 1.46, "HISS": 1.53, "r²SCAN": 1.28}, "phonon_energy_meV": {"HSE06": 23, "DD-r²SCAN": 24, "HISS": 24, "r²SCAN": 23}, "Huang_Rhys_factor": {"HSE06": 51.0, "DD-r²SCAN": 52.0, "HISS": 55.0, "r²SCAN": 47.0}}, {"charge": 1, "net_spin_μB": 1, "structure_in_HSE06": "One O lies between the sites, with 1 C at 1.34 Å, 1 Hf at 2.11 Å, 1 Ca at 2.31 Å and 3 O at 2.33 to 2.62 Å. One C lies between the sites, with 2 O at 1.34 to 1.43 Å, 2 Hf at 2.28 to 2.51 Å and 1 Ca at 2.67 Å. One Ca lies on a 7-fold site of Hf, with 6 O at 2.17 to 2.34 Å and 1 C at 2.67 Å. A 3-fold site of O is empty, 2.03 Å from the O, 1.09 Å from the C and 2.21 Å from the Ca. A 3-fold site of O is empty, 1.04 Å from the O, 2.33 Å from the C and 2.15 Å from the Ca. The two empty sites are 2.79 Å apart.", "relaxation_energy_eV": {"HSE06": 1.47, "DD-r²SCAN": 1.54, "HISS": 1.64, "r²SCAN": 1.36}, "phonon_energy_meV": {"HSE06": 33, "DD-r²SCAN": 34, "HISS": 35, "r²SCAN": 32}, "Huang_Rhys_factor": {"HSE06": 39.0, "DD-r²SCAN": 41.0, "HISS": 42.0, "r²SCAN": 37.0}}], "electron_capture": {"reaction": "C_O–Ca_Hf(+2) + e⁻ → C_O–Ca_Hf(+1)", "centre": "attractive", "energy_released_eV": {"HSE06": 2.76, "DD-r²SCAN": 3.27, "HISS": 3.12, "r²SCAN": 2.47}, "Marcus's_barrier_eV": {"HSE06": 0.31, "DD-r²SCAN": 0.52, "HISS": 0.37, "r²SCAN": 0.25}, "emitted_light_eV": {"HSE06": 1.3, "DD-r²SCAN": 1.73, "HISS": 1.48, "r²SCAN": 1.11}, "its_width_at_0_K_eV": {"HSE06": 0.47, "DD-r²SCAN": 0.48, "HISS": 0.49, "r²SCAN": 0.47}, "absorbed_light_that_frees_the_carrier_eV": {"HSE06": 4.16, "DD-r²SCAN": 4.73, "HISS": 4.65, "r²SCAN": 3.76}, "doubts_on_the_cross_section": "An attractive centre often captures much faster through its hydrogen-like states.", "direct_multiphonon_cross_section_at_300_K_cm²": {"HSE06": 8e-19, "DD-r²SCAN": 5.6e-22, "HISS": 5.6e-20, "r²SCAN": 1.6e-17}, "its_range_among_the_hybrids_in_decades": 3.2, "in_HSE06": {"coupling_eV_per_u½Å": 0.011, "coupling_taken_at": "C_O–Ca_Hf(+1)", "Sommerfeld_factor_at_300_K": 21.0, "coefficient_at_300_K_cm³_per_s": 7.5e-12, "cross_section_cm²": {"150 K": 3e-19, "450 K": 2.7e-18}, "its_activation_energy_near_300_K_eV": 0.06}}, "hole_capture": {"reaction": "C_O–Ca_Hf(+1) + h⁺ → C_O–Ca_Hf(+2)", "centre": "repulsive", "energy_released_eV": {"HSE06": 2.96, "DD-r²SCAN": 3.31, "HISS": 3.46, "r²SCAN": 2.11}, "Marcus's_barrier_eV": {"HSE06": 0.41, "DD-r²SCAN": 0.55, "HISS": 0.55, "r²SCAN": 0.12}, "emitted_light_eV": {"HSE06": 1.56, "DD-r²SCAN": 1.85, "HISS": 1.93, "r²SCAN": 0.83}, "its_width_at_0_K_eV": {"HSE06": 0.52, "DD-r²SCAN": 0.53, "HISS": 0.54, "r²SCAN": 0.5}, "absorbed_light_that_frees_the_carrier_eV": {"HSE06": 4.42, "DD-r²SCAN": 4.85, "HISS": 5.1, "r²SCAN": 3.47}, "no_cross_section": "No usable electron–phonon coupling was obtained."}, "agreement_between_methods": {"the_level_lies": {"in the gap's upper half": "HSE06, DD-r²SCAN and HISS", "in the gap's lower half": "r²SCAN"}, "the_lower_barrier_on_the_curves_is": {"the electron's": "HSE06 and HISS", "the hole's": "DD-r²SCAN and r²SCAN"}, "the_electron's_capture_is": {"inverted": "HSE06, DD-r²SCAN, HISS and r²SCAN"}, "the_hole's_capture_is": {"inverted": "HSE06, DD-r²SCAN, HISS and r²SCAN"}, "range_of_λ_among_the_hybrids_as_percent_of_its_mean": 10}, "atoms_in_HSE06": {"orbital_that_takes_the_carrier": "By Löwdin's projections at x = 0.5 and one k-point, which can make like atoms differ, it has 39% on C1 (mostly p), 14% on O1 (mostly p), 12% on Hf1 (mostly d), 11% on Hf2 (mostly d) and 10% on O2 (mostly p), and 2% on the half of the atoms that is furthest from the defect.", "bonds_and_near_distances_that_change_most_Å_from_+2_to_+1": ["Hf2–C1 3.095 → 2.505", "O2–Hf1 2.511 → 2.235", "Hf3–O2 2.676 → 2.477", "O2–C1 1.291 → 1.433", "O1–C1 1.264 → 1.344", "Hf2–O11 2.120 → 2.197"], "columns": "atom | place at x = 0, in Å from the defect's middle | move to x = 1, in Å | moments at x = 0 and 1, in μB | Bader charges likewise", "nearest_atoms": ["C1 | 0.43 -1.12 0.35 | 0.25 0.36 0.15 | 0.00 0.41 | 1.16 0.50", "Ca1 | -0.61 0.95 -1.13 | 0.01 -0.02 -0.01 | 0.00 0.01 | 1.60 1.59", "O1 | 0.71 -0.98 -0.88 | -0.02 0.01 0.05 | 0.00 0.15 | -1.32 -1.31", "O2 | 0.96 -2.02 1.10 | -0.09 0.08 0.18 | 0.00 0.09 | -1.32 -1.28", "O3 | 1.33 1.86 -0.72 | -0.01 0.02 -0.04 | 0.00 0.00 | -1.37 -1.36", "O4 | -1.31 2.38 -2.64 | 0.00 0.00 0.00 | 0.00 0.00 | -1.40 -1.40", "Hf1 | -1.41 -1.34 1.57 | 0.14 -0.02 -0.05 | 0.00 0.14 | 2.64 2.65", "O5 | -1.75 2.46 0.12 | 0.00 -0.01 0.00 | 0.00 0.00 | -1.40 -1.40", "Hf2 | 2.13 1.37 1.07 | -0.11 -0.08 -0.02 | 0.00 0.08 | 2.71 2.69", "O6 | -1.60 -0.32 -2.80 | -0.01 0.00 -0.01 | 0.00 0.00 | -1.41 -1.41", "O7 | -2.27 -0.32 -0.01 | 0.05 -0.02 -0.01 | 0.00 0.01 | -1.40 -1.40", "O8 | -0.24 -0.62 3.14 | 0.00 0.00 0.10 | 0.00 0.00 | -1.38 -1.38", "O9 | 0.70 2.62 1.79 | -0.03 0.00 0.00 | 0.00 0.00 | -1.37 -1.37", "O10 | -1.66 -2.82 0.08 | 0.01 -0.02 -0.01 | 0.00 0.00 | -1.40 -1.40", "Hf3 | 1.49 -1.66 3.70 | 0.00 0.00 -0.04 | 0.00 0.01 | 2.77 2.77", "O11 | 3.09 2.33 2.70 | -0.03 -0.03 0.00 | 0.00 0.00 | -1.40 -1.40"]}, "curves_in_HSE06": {"columns": "x | Q in u½Å | the cell's energy in eV above its own minimum, of C_O–Ca_Hf(+2) | of C_O–Ca_Hf(+1). Brackets mark a point that the curve leaves out, as one charge's electrons are changing their state there or before it, and a dash one that wasn't obtained.", "points": ["-1.27 | -5.11 | 2.629 | –", "-0.99 | -3.99 | 1.442 | (3.682)", "-0.70 | -2.84 | 0.650 | 2.693", "-0.37 | -1.51 | 0.162 | 1.882", "0.00 | 0.00 | 0.000 | 1.183", "0.50 | 2.02 | 0.252 | 0.396", "0.75 | 3.02 | 0.587 | 0.114", "1.00 | 4.03 | 1.111 | 0.000", "1.29 | 5.19 | 2.028 | 0.201", "1.48 | 5.98 | 2.918 | 0.634", "1.69 | 6.82 | 4.152 | 1.437", "1.89 | 7.62 | (5.705) | 2.644"]}, "host_crystal": {"primitive_cell_Å": ["5.1136 0.0000 -0.0068", "0.0000 5.1816 0.0000", "-0.8647 0.0000 5.2237"], "supercell_matrix": [[-1, 2, -1], [1, 2, 1], [2, -1, -1]], "nearest_image_Å": 12.4, "means_over_directions_in_r²SCAN": {"optical_permittivity": 4.55, "static_permittivity": 17.6, "mean_longitudinal_optical_phonon_meV": 83}, "masses_of_one_band_and_valley_in_HSE06": {"electron": {"density_of_states": 1.6, "harmonic_mean": 1.3}, "hole": {"density_of_states": 3.1, "harmonic_mean": 2.7}}}, "notes_on_the_results": {"notes_with_values_in_HSE06_unless_they_name_another_method": ["This C_O–Ca_Hf(+2) lies 0.07 eV above the lowest that was found at that charge, and so is metastable. The level between the two charges' lowest states is at 3.03 eV from the valence band's edge.", "In C_O–Ca_Hf(+2), C has left its site.", "In C_O–Ca_Hf(+1), C has left its site."]}, "run_times": ["HSE06 relaxation and search for lower electronic states in our DFT code, 4 runs (144 atoms): 33 to 38 s each on one H100.", "HSE06 in our DFT code: both charges' relaxations, the points of both curves, and the searches for lower electronic states (144 atoms): 239 s on one H100.", "HSE06 relaxation of the perfect supercell, and band edges in the primitive cell, in our DFT code (144 atoms): 19 s on one H200.", "HSE06 electron–phonon couplings with the band edges in our DFT code (144 atoms): 164 s on one H100.", "DD-r²SCAN in our DFT code: both charges' relaxations, the points of both curves, and the searches for lower electronic states (144 atoms): 289 s on one H100.", "DD-r²SCAN relaxation of the perfect supercell, and band edges in the primitive cell, in our DFT code (144 atoms): 17 s on one H200.", "HISS in our DFT code: both charges' relaxations, the points of both curves, and the searches for lower electronic states (144 atoms): 357 s on one H100.", "HISS relaxation of the perfect supercell, and band edges in the primitive cell, in our DFT code (144 atoms): 49 s on one H200.", "r²SCAN in our DFT code: both charges' relaxations, the points of both curves, and the searches for lower electronic states (144 atoms): 1,578 s on 32 vCPUs (AMD EPYC 9755).", "r²SCAN relaxation of the perfect supercell, and band edges in the primitive cell, in our DFT code (144 atoms): 20 s on 32 vCPUs (AMD EPYC)."]}